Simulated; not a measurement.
{"formula": "MnNiSi2", "space_group": "Cm", "property": "electric field gradients and quadrupole couplings", "method": {"name": "r²SCAN", "program": "our DFT code", "known_error": "In our tests on 74 crystals, none a known magnet or with a U, 83 quadrupole couplings lay typically 10% from the measured ones, but small ones can be far off, and in four salts with nearly degenerate d orbitals Fe's Mössbauer splittings were mostly 1.6 to 3 times too large."}, "notes": ["The gradients are for atoms at rest. Vzz is the tensor's principal value of largest size. A coupling is the size of eQVzz/h, for the isotope's tabulated quadrupole moment Q (Stone, IAEA, INDC(NDS)-0833, 2021). A site's number counts its element's sites in the structure's order.", "The gradient at Ni is less sure than the known error says. In our repeats of gradients over 0.3 × 10²¹ V/m² that passed our other checks, our DFT code's and VASP's sizes differed by over a quarter at 17 of 48 sites of Ni and 12 of 44 of Ir, against 4% of all others.", "The gradients are those of the magnetic state, whose order, uneven filling of the orbitals or slight distortion can give a site a gradient or an asymmetry that the structure's symmetry forbids. Where it makes a site's atoms differ, the largest is given. An NQR line leaves out the hyperfine field of that order, which would split it.", "The remaining notes are on the crystal's structure and ground state.", "r²SCAN can give a metal moments that are too large, or that the real one lacks, and can choose the wrong order."], "caution": "Some of these results are doubtful; see the notes after them.", "structure": {"cell": {"a": 8.413, "b": 2.759, "c": 3.962, "beta": 105.77}, "sites": [["Mn", "2a", 0, 0, 0], ["Ni", "2a", 0.2324, 0, 0.6094], ["Si", "2a", 0.4916, 0, 0.4869], ["Si", "2a", 0.739, 0, 0.1112]], "relaxed_in": "r²SCAN", "starting_structure": "a calculated one from the Alexandria database"}, "values": {"sites": {"Mn": {"Vzz_1e21_V_per_m2": -4.92, "asymmetry": 0.75, "Vzz_axis": "at 31° to its shortest bond (to Si)", "isotope": "55Mn", "quadrupole_coupling_size_MHz": 39.3, "highest_NQR_line_MHz": 10.8}, "Ni": {"Vzz_1e21_V_per_m2": -2.02, "asymmetry": 0.02, "isotope": "61Ni", "quadrupole_coupling_size_MHz": 7.9, "highest_NQR_line_MHz": 3.95}, "Si1": {"Vzz_1e21_V_per_m2": -4.32, "asymmetry": 0.46}, "Si2": {"Vzz_1e21_V_per_m2": -4.09, "asymmetry": 0.03}}}, "ground_state": {"method": "r²SCAN", "program": "our DFT code", "energy_above_hull_meV_per_atom": 107, "magnetic_order": "antiferromagnetic"}, "notes_on_the_results": {"notes": ["By Löwdin's projections, Mn's d orbitals hold 6.20 electrons, and dxy + dx²−y² − (dxz + dyz)/2 − dz² is −0.26, with z along the axis of Vzz. These counts move charge from anions to cations, so they compare only between sites with like neighbours, and to about 0.03 electron. A positive imbalance makes Vzz more positive, but uneven p orbitals, which aren't counted, often outweigh it.", "At Ni, Si1 and Si2, a coarser mesh of k-points may change the gradient by up to a quarter, or by 0.04 × 10²¹ V/m² where it is small.", "The remaining notes are on the crystal's structure and ground state.", "Another structure of this formula, one from the Materials Project in space group P2_1, lies 78 meV per atom below the crystal."]}, "run_times": {"this_property": ["Our DFT code, r²SCAN single point with electric field gradients, 2 runs (8 atoms, spin-polarised): 78 s (2,304 k-points) and 3.2 min (4,860 k-points) on 16 vCPUs (Intel Xeon).", "Our DFT code, r²SCAN single point (8 atoms, 960 k-points, spin-polarised): 26 s on 16 vCPUs (AMD EPYC).", "Together these used 80 vCPU-minutes."]}}